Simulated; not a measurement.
{"property": "binding energies and charge levels of a defect pair", "host": "silicon", "formula": "Si", "space_group": "Fd-3m", "defect": "Au on a site of Si next to Ge on a site of Si", "symbol": "Au_Si–Ge_Si", "method": "The defects' values and the gaps are calculated by DFT, and not measured. The main ones are the hybrid HSE06's, with r²SCAN's beside them where those were obtained. The program is the DFT code, a plane-wave PAW code, at 420 eV, with one mean-value k-point in each supercell. In every functional the cell is held at r²SCAN's lattice, and the host's sites and the distances between them are r²SCAN's. At each charge r²SCAN relaxed many starts in the small cell (sites, bonds made or broken, spins and random moves), and the best of those in the main cell. HSE06 then relaxed the best few at the charges that might be stable, with further starts where a carrier might settle on one atom. In the main cell the lowest states' energies add r²SCAN's change from that k-point to a 2×2×2 mesh. Charged cells have Kumagai and Oba's correction (Phys. Rev. B 89, 195205), by our own code, with the static permittivity. Band edges are the perfect crystal's in the same functional, a hybrid's from a coarse mesh plus r²SCAN's change to a fine one, and they aren't shifted to the measured gap. As a check of the size, r²SCAN's lowest structures were relaxed again in the large cell. There is no spin–orbit coupling, dispersion term or vibrational energy. Each run's spin is collinear and fixed. Open shells with no net spin were tried only on dangling bonds in a covalent crystal, or where some moments had turned over by themselves. Holes on separate anions were mostly tried only with parallel spins, so their net spin is undecided.", "known_error": "Against 60 measured levels of pairs, most of them in Si and none a deep one in an oxide, this method's HSE06 missed by 0.09 eV on average and by at most 0.42, so close levels or spins may be in the wrong order, and 14 of the 60 came out metastable or at or beyond a band's edge. Against 18 measured binding energies HSE06 missed by 0.21 eV on average and by at most 0.74, nearly always binding too strongly. Other functionals' values weren't checked against measurements. Levels in wide-gap oxides and nitrides are probably less sure, since they move with the share of exact exchange. The large cell moved about 95% of r²SCAN's levels and bindings by 0.09 eV or less, though it tends to move a layered host's further. Searching 61 defects again, with three times the random moves, found a lower state in HSE06 for 5 of them, by 0.2 to 0.5 eV, and at 7 of 183 stable charges.", "definitions": "The two parts are nearest neighbours of their kinds of site, and an interstitial lies beside its partner or on an atom beside it. A binding energy is the separate parts' energy less the pair's, so it's positive where they attract. At a fixed charge the parts share it in the cheapest way that their counted states allow, which may leave a hole (h⁺) or an electron (e⁻) to the crystal. At a given Fermi level each has its own stable charge, and electrons come and go at that level. A neutral defect is the lowest of its neutral state and its charged ones with their carriers given to the crystal, at the band's edge or self-trapped. Each charge has the lowest sites, shape and spin that were found for it, so a level may join states on unlike sites. Levels are thermodynamic. Stable charges, structures and unlabelled values are HSE06's. A level at or just beyond an edge is of a localised state, and may lie inside the real gap, above all where HSE06's is too narrow. Another functional's values are for the same charges, from its own valence band, and may lie outside its own gap. They're left out where no such state was obtained in it, or its lowest isn't counted. A state isn't counted if a carrier has over 30% of its weight spread on the far half of the atoms, so shallow, hydrogen-like levels are missing, and such a donor or acceptor shows as charged across the gap. Nor is one in which the host breaks down at an extreme charge, by joining its anions with more holes than the parts bring or by further atoms leaving their sites, though most that have a milder charge's shape do count, as do most pairs with v_O at +2. Such states weren't searched in full. A state's energy is its cell's less the perfect cell's, with its electrons exchanged at the valence band's top and no reservoir for its atoms. Its nearest atoms are in Å from its middle. An atom's moment is the spin in its share of the cell, which can be a neighbour's dangling bond's. A small v is a vacancy.", "notes_with_values_in_HSE06_unless_they_name_another_method": ["Some of these results are doubtful; see the notes after them."], "band_gap_eV": {"HSE06": 1.14, "r2SCAN": 0.77}, "binding_energies": {"at_fixed_charge": [{"reaction": "Au_Si(+1) + Ge_Si(0) → Au_Si–Ge_Si(+1)", "binding_eV": {"HSE06": 0.04, "r2SCAN": -0.01, "r2SCAN_in_the_large_cell": 0.0}}, {"reaction": "Au_Si(0) + Ge_Si(0) → Au_Si–Ge_Si(0)", "binding_eV": {"HSE06": -0.02, "r2SCAN": -0.04, "r2SCAN_in_the_large_cell": -0.04}}, {"reaction": "Au_Si(-1) + Ge_Si(0) → Au_Si–Ge_Si(-1)", "binding_eV": {"HSE06": -0.06, "r2SCAN": -0.07, "r2SCAN_in_the_large_cell": -0.08}}], "by_fermi_level_in_HSE06": [{"fermi_level": "the valence band's top", "reaction": "Au_Si(+1) + Ge_Si(0) → Au_Si–Ge_Si(+1)", "binding_eV": {"HSE06": 0.04}}, {"fermi_level": "mid-gap", "reaction": "Au_Si(0) + Ge_Si(0) → Au_Si–Ge_Si(0)", "binding_eV": {"HSE06": -0.02}}, {"fermi_level": "the conduction band's bottom", "reaction": "Au_Si(-1) + Ge_Si(0) → Au_Si–Ge_Si(-1)", "binding_eV": {"HSE06": -0.06}}], "between_neutral_defects_in_HSE06": {"binding_eV": {"HSE06": -0.02}, "with_their_carriers_in_the_crystal": []}}, "stable_charges_in_HSE06": [1, 0, -1], "charge_transition_levels": [{"transition": "(+1/0)", "above_valence_band_eV": {"HSE06": 0.24, "r2SCAN": 0.11, "r2SCAN_in_the_large_cell": 0.14}, "below_conduction_band_in_HSE06_eV": 0.9}, {"transition": "(0/-1)", "above_valence_band_eV": {"HSE06": 0.72, "r2SCAN": 0.55, "r2SCAN_in_the_large_cell": 0.54}, "below_conduction_band_in_HSE06_eV": 0.43}], "levels_at_or_just_beyond_an_edge_in_HSE06": [{"transition": "(+2/+1)", "above_valence_band_eV": {"HSE06": -0.06, "r2SCAN": -0.14, "r2SCAN_in_the_large_cell": -0.09}, "below_conduction_band_in_HSE06_eV": 1.21}, {"transition": "(-1/-2)", "above_valence_band_eV": {"HSE06": 1.2, "r2SCAN": 0.97, "r2SCAN_in_the_large_cell": 0.96}, "below_conduction_band_in_HSE06_eV": -0.06}], "parts_alone": {"Au_Si": {"stable_charges_in_HSE06": [1, 0, -1], "charge_transition_levels": [{"transition": "(+1/0)", "above_valence_band_eV": {"HSE06": 0.19, "r2SCAN": 0.08, "r2SCAN_in_the_large_cell": 0.1}, "below_conduction_band_in_HSE06_eV": 0.96}, {"transition": "(0/-1)", "above_valence_band_eV": {"HSE06": 0.68, "r2SCAN": 0.52, "r2SCAN_in_the_large_cell": 0.51}, "below_conduction_band_in_HSE06_eV": 0.46}], "levels_at_or_just_beyond_an_edge_in_HSE06": [{"transition": "(+2/+1)", "above_valence_band_eV": {"HSE06": -0.08, "r2SCAN": -0.15, "r2SCAN_in_the_large_cell": -0.1}, "below_conduction_band_in_HSE06_eV": 1.23}, {"transition": "(-1/-2)", "above_valence_band_eV": {"HSE06": 1.18, "r2SCAN": 0.94, "r2SCAN_in_the_large_cell": 0.93}, "below_conduction_band_in_HSE06_eV": -0.04}]}, "Ge_Si": {"stable_charges_in_HSE06": [0], "charge_transition_levels": []}}, "states": [{"method": "HSE06, with r²SCAN's change to the finer mesh in its energy", "charge": 3, "stable_for_fermi_levels_eV": null, "net_spin_μB": 0, "structure": "One Au lies on a 4-fold site of Si, with 3 Si at 2.48 to 2.49 Å and 1 Ge at 2.58 Å. One Ge lies on a 4-fold site of Si, with 3 Si at 2.39 to 2.40 Å and 1 Au at 2.58 Å. Those two atoms are 2.58 Å apart.", "energy_eV": {"HSE06": -16173.262}, "of_which_Kumagai_Oba_correction_eV": 0.953}, {"method": "HSE06, with r²SCAN's change to the finer mesh in its energy", "charge": 2, "stable_for_fermi_levels_eV": null, "net_spin_μB": 1, "structure": "One Ge lies on a 4-fold site of Si, with 3 Si at 2.38 to 2.40 Å and 1 Au at 2.58 Å. One Au lies on a 4-fold site of Si, with 3 Si at 2.44 to 2.46 Å and 1 Ge at 2.58 Å. Those two atoms are 2.58 Å apart. Its largest moments, in μB, are 0.28 on Si and 0.19 on Au.", "energy_eV": {"HSE06": -16173.605}, "of_which_Kumagai_Oba_correction_eV": 0.467}, {"method": "HSE06, with r²SCAN's change to the finer mesh in its energy", "charge": 1, "stable_for_fermi_levels_eV": [0.0, 0.24], "net_spin_μB": 2, "structure": "One Ge lies on a 4-fold site of Si, with 3 Si at 2.38 to 2.40 Å and 1 Au at 2.58 Å. One Au lies on a 4-fold site of Si, with 3 Si at 2.43 to 2.44 Å and 1 Ge at 2.58 Å. Those two atoms are 2.58 Å apart. Its largest moments, in μB, are 0.36 on Au, 0.29 on Si, 0.25 on Si and 0.23 on Si.", "energy_eV": {"HSE06": -16173.666}, "of_which_Kumagai_Oba_correction_eV": 0.148, "nearest_atoms": ["Ge 0.74 -0.74 -0.75", "Au -0.74 0.74 0.75", "Si 2.07 0.74 -2.07", "Si -0.76 -2.07 -2.06", "Si 2.05 -2.06 0.76", "Si -2.09 2.05 -0.79", "Si 0.79 2.06 2.10", "Si -2.10 -0.77 2.11"], "next_state_found": {"method": "HSE06, with r²SCAN's change to the finer mesh in its energy", "higher_by_eV": {"HSE06": 0.02}, "net_spin_μB": 0, "structure": "One Ge lies on a 4-fold site of Si, with 3 Si at 2.39 to 2.40 Å and 1 Au at 2.59 Å. One Au lies on a 4-fold site of Si, with 3 Si at 2.37 to 2.43 Å and 1 Ge at 2.59 Å. Those two atoms are 2.59 Å apart."}}, {"method": "HSE06, with r²SCAN's change to the finer mesh in its energy", "charge": 0, "stable_for_fermi_levels_eV": [0.24, 0.72], "net_spin_μB": 3, "structure": "One Ge lies on a 4-fold site of Si, with 3 Si at 2.38 Å and 1 Au at 2.52 Å. One Au lies on a 4-fold site of Si, with 3 Si at 2.42 Å and 1 Ge at 2.52 Å. Those two atoms are 2.52 Å apart. Its largest moments, in μB, are 0.54 on Au, 0.30 on Ge, 0.30 on Si, 0.30 on Si and 0.30 on Si.", "energy_eV": {"HSE06": -16173.422}, "of_which_Kumagai_Oba_correction_eV": 0, "nearest_atoms": ["Ge 0.73 0.73 0.73", "Au -0.73 -0.73 -0.73", "Si -0.72 2.07 2.07", "Si 2.07 -0.72 2.07", "Si 2.07 2.07 -0.71", "Si 0.72 -2.11 -2.10", "Si -2.11 0.72 -2.10", "Si -2.10 -2.10 0.72"], "next_state_found": {"method": "HSE06, with r²SCAN's change to the finer mesh in its energy", "higher_by_eV": {"HSE06": 0.1}, "net_spin_μB": 1, "structure": "One Ge lies on a 4-fold site of Si, with 3 Si at 2.35 to 2.42 Å and 1 Au at 2.52 Å. One Au lies on a 4-fold site of Si, with 3 Si at 2.38 to 2.43 Å and 1 Ge at 2.52 Å. Those two atoms are 2.52 Å apart. Its largest moments, in μB, are 0.22 on Si, 0.19 on Au and 0.19 on Si."}}, {"method": "HSE06, with r²SCAN's change to the finer mesh in its energy", "charge": -1, "stable_for_fermi_levels_eV": [0.72, 1.14], "net_spin_μB": 0, "structure": "One Au lies on a 4-fold site of Si, with 3 Si at 2.38 Å and 1 Ge at 2.49 Å. One Ge lies on a 4-fold site of Si, with 3 Si at 2.34 to 2.42 Å and 1 Au at 2.49 Å. Those two atoms are 2.49 Å apart.", "energy_eV": {"HSE06": -16172.704}, "of_which_Kumagai_Oba_correction_eV": 0.041, "nearest_atoms": ["Au -0.75 0.64 0.76", "Ge 0.75 -0.64 -0.76", "Si 2.14 0.64 -2.14", "Si 0.79 1.82 2.12", "Si -2.12 1.82 -0.79", "Si -2.14 -0.71 2.14", "Si 2.03 -2.09 0.70", "Si -0.70 -2.09 -2.03"], "next_state_found": {"method": "HSE06, with r²SCAN's change to the finer mesh in its energy", "higher_by_eV": {"HSE06": 0.05}, "net_spin_μB": 2, "structure": "One Ge lies on a 4-fold site of Si, with 3 Si at 2.37 to 2.39 Å and 1 Au at 2.52 Å. One Au lies on a 4-fold site of Si, with 3 Si at 2.37 to 2.40 Å and 1 Ge at 2.52 Å. Those two atoms are 2.52 Å apart. Its largest moments, in μB, are 0.37 on Au, 0.28 on Ge, 0.24 on Si and 0.23 on Si."}}, {"method": "HSE06, with r²SCAN's change to the finer mesh in its energy", "charge": -2, "stable_for_fermi_levels_eV": null, "net_spin_μB": 1, "structure": "One Au lies on a 4-fold site of Si, with 3 Si at 2.36 Å and 1 Ge at 2.50 Å. One Ge lies on a 4-fold site of Si, with 3 Si at 2.38 to 2.40 Å and 1 Au at 2.50 Å. Those two atoms are 2.50 Å apart. Its largest moments, in μB, are 0.25 on Ge and 0.19 on Au.", "energy_eV": {"HSE06": -16171.501}, "of_which_Kumagai_Oba_correction_eV": 0.277}, {"method": "HSE06, with r²SCAN's change to the finer mesh in its energy", "charge": -3, "stable_for_fermi_levels_eV": null, "net_spin_μB": 0, "structure": "One Au lies on a 4-fold site of Si, with 3 Si at 2.34 to 2.35 Å and 1 Ge at 2.46 Å. One Ge lies on a 4-fold site of Si, with 3 Si at 2.37 to 2.38 Å and 1 Au at 2.46 Å. Those two atoms are 2.46 Å apart.", "energy_eV": {"HSE06": -16169.973}, "of_which_Kumagai_Oba_correction_eV": 0.706}], "search": {"charges_tried": [-5, -4, -3, -2, -1, 0, 1, 2, 3, 4, 5], "r2SCAN_relaxations_in_the_small_cell": 353, "r2SCAN_relaxations_in_the_main_cell": 23, "HSE06_relaxations": 10}, "host_crystal": {"lattice": "relaxed in r²SCAN", "primitive_cell_Å": ["0.0000 2.7221 -2.7221", "-2.7221 -2.7221 0.0000", "0.0000 2.7221 2.7221"], "atoms_Å": ["Si -2.0415 0.6805 -2.0416", "Si -0.6805 2.0416 2.0416"], "static_permittivity_in_r2SCAN_xx_yy_zz": [11.7, 11.7, 11.7], "supercells": {"small": {"atoms": 64, "nearest_image_Å": 10.9}, "main": {"atoms": 216, "nearest_image_Å": 16.3, "matrix": [[-3, -6, -3], [-3, 0, 3], [-3, 0, -3]], "k_point": [0.23, -0.23, -0.25]}, "large": {"atoms": 512, "nearest_image_Å": 21.8}}}, "notes_on_the_results": {"notes_with_values_in_HSE06_unless_they_name_another_method": ["Au_Si–Ge_Si(+1) has another spin within 0.1 eV, so its spin is undecided.", "Au_Si–Ge_Si(0) has another spin within 0.1 eV, so its spin is undecided.", "Au_Si–Ge_Si(-1) has another spin within 0.1 eV, so its spin is undecided.", "Au_Si(+1) has another spin within 0.1 eV, so its spin is undecided.", "Au_Si(0) has another spin within 0.1 eV, so its spin is undecided.", "Au_Si(-1) has another spin within 0.1 eV, so its spin is undecided."]}, "run_times": ["search of many r²SCAN relaxations, four at a time, in the small cell, 15 runs (64 atoms): 311 to 1,202 s each on 16 vCPUs (AMD EPYC).", "r²SCAN relaxation, in the main cell, 27 runs: 70 to 667 s each on 8 vCPUs (AMD EPYC).", "HSE06 band edges, in the primitive cell (2 atoms): 7 s on 32 vCPUs (AMD EPYC).", "r²SCAN band edges, in the primitive cell, 2 runs (2 atoms): 6 to 14 s each on 32 vCPUs (AMD EPYC).", "HSE06 relaxation, in the main cell, 11 runs: 7 to 21 s each on one H100.", "r²SCAN single point, in the main cell on 2×2×2 k-points, 25 runs: 87 to 440 s each on 16 vCPUs (AMD EPYC, Intel Xeon).", "r²SCAN single point, in the main cell, 10 runs: 69 to 166 s each on 8 vCPUs (AMD EPYC, Intel Xeon).", "r²SCAN relaxation, in the large cell: 113 s on 32 vCPUs (AMD EPYC).", "r²SCAN relaxation, in the large cell, 6 runs: 11 to 19 s each on one H100."]}